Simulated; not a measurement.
{"formula": "Ag2F3", "space_group": "C2/c", "property": "effective masses", "method": {"name": "r²SCAN without spin–orbit coupling or phonons, as the bare bands' conductivity masses, averaged over each edge's carriers at 300 K", "program": "The DFT code and BoltzTraP2 26.3.1", "known_error": "We have no test on magnets or on bands as narrow as its holes', whose masses depend strongly on the functional, and whose real carriers often hop as small polarons."}, "notes": ["A carrier's mass is the harmonic mean over directions.", "The distance to the next band is the least at one k-point, among the states within 0.1 eV of the edge.", "The moments are held in their order, which a real crystal may have lost at 300 K. Another order, even of nearly the same energy, can halve or double a heavy mass.", "The remaining notes are on the crystal's structure and ground state.", "r²SCAN can choose the wrong magnetic order, or give one to a crystal that really has none."], "caution": "Some of these results are doubtful; see the notes after them.", "structure": {"cell": {"a": 9.516, "b": 6.348, "c": 5.75, "beta": 122.71}, "sites": [["Ag", "4c", 0.25, 0.25, 0], ["Ag", "4e", 0, 0.2432, 0.25], ["F", "4e", 0, 0.864, 0.25], ["F", "8f", 0.2056, 0.4061, 0.6472]], "relaxed_in": "r²SCAN", "starting_structure": "a calculated one from the Open Quantum Materials Database"}, "values": {"electron_mass_mₑ": 2.3, "electron_masses_by_direction_mₑ": {"at 11° from the normal to the bc plane": 1.1, "along b": 4.0, "at 11° from c": 7.7}, "electron_density_of_states_mass_mₑ": 5.8, "effective_density_of_conduction_states_at_300_K_per_cm3": 3.5e+20, "distance_to_the_next_conduction_band_of_its_spin_eV": 0.0, "hole_mass_mₑ": 3.2, "hole_masses_by_direction_mₑ": {"at 15° from c": 2.4, "along b": 2.4, "at 15° from the normal to the bc plane": 11}, "hole_density_of_states_mass_mₑ": 3.4, "effective_density_of_valence_states_at_300_K_per_cm3": 1.6e+20, "distance_to_the_next_valence_band_of_its_spin_eV": 0.06}, "ground_state": {"method": "r²SCAN", "program": "dft", "energy_above_hull_meV_per_atom": 18, "magnetic_order": "antiferromagnetic", "kind_of_order_is_decided_in_this_method": false}, "notes_on_the_results": {"notes": ["The gap of these bands, 0.60 eV, is well under HSE06's, 2.26, so their edges may be other states than the real ones, or have other shapes.", "The magnetic cell is twice as large as the crystal's primitive cell. That folds the bands, so the next band can be the same one, brought from another wavevector.", "The remaining notes are on the crystal's structure and ground state.", "The crystal's relaxation began in space group R-3c with 10 atoms in the primitive cell, and didn't keep that symmetry.", "The magnetic order is undecided, since the states that were compared may fill their orbitals differently.", "Against the structure on which the magnetic orders were first compared, the lowest one's relaxation strains the crystal by up to 4.6% and shifts atoms by up to 0.24 Å.", "Without a U, the gap in r²SCAN of a compound with moments on an open d shell can be several times too narrow."]}, "run_times": {"this_property": ["r²SCAN single point with band energies, 7 runs (20 atoms, 320 k-points, spin-polarised): from 38 s (bands at 1 k-point) to 1.9 min (bands at 296 k-points) on 16 vCPUs (AMD EPYC), summing to 8.0 min.", "BoltzTraP2, band interpolation and Boltzmann transport (20 atoms, 24 bands, 590 irreducible k-points): 44 s on 4 vCPUs (Intel Xeon).", "Together these used 2.2 vCPU-hours."]}}